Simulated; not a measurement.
{"formula": "InAl3P4", "space_group": "P-43m", "property": "elastic stiffness", "method": {"name": "r²SCAN, from the stresses under strains of about 1% with the atoms relaxed, at 0 K", "program": "dft", "known_error": "In our tests of r²SCAN on semiconductors and insulators without moments, the bulk modulus was typically 6% from the measured one (167 crystals), and the shear modulus 4%, mostly too high (57)."}, "notes": ["The constants are the independent ones, in Voigt's notation.", "The first three moduli are a polycrystal's, as Hill's means of Reuss's and Voigt's bounds, and they give the sound speeds and the Debye temperature. The hydrostatic bulk modulus is a single crystal's, in the limit of zero pressure. The minimum conductivity is Cahill's estimate of what vibrations alone would carry in the same solid fully disordered, at high temperature, and isn't the crystal's.", "An elastically stable crystal can still have unstable vibrations.", "The remaining notes are on the crystal's structure and ground state.", "The gap in r²SCAN is typically 20 to 30% too narrow, by our tests."], "structure": {"cell": {"a": 5.58}, "sites": [["In", "1a", 0, 0, 0], ["Al", "3c", 0, 0.5, 0.5], ["P", "4e", 0.261, 0.261, 0.261]], "relaxed_in": "r²SCAN", "starting_structure": "an ordered model of a disordered alloy, made by putting other elements into a structure from the Materials Project or the Crystallography Open Database and relaxing it with the learned potential PET-OMat"}, "values": {"bulk_modulus_GPa": 84.5, "shear_modulus_GPa": 46.2, "young_modulus_GPa": 117, "poisson_ratio": 0.27, "elastically_stable": true, "elastic_constants_GPa": {"C11": 126, "C12": 63.6, "C44": 60.0}, "density_g_per_cm3": 3.05, "hydrostatic_bulk_modulus_GPa": 84.5, "bulk_modulus_bounds_GPa": [84.5, 84.5], "shear_modulus_bounds_GPa": [43.9, 48.5], "universal_anisotropy_index": 0.53, "bulk_over_shear_modulus": 1.83, "young_moduli_along_x_y_z_GPa": [83.7, 83.7, 83.7], "linear_compressibilities_along_x_y_z_per_TPa": [3.94, 3.94, 3.94], "longitudinal_sound_speed_km_per_s": 6.92, "transverse_sound_speed_km_per_s": 3.89, "mean_sound_speed_km_per_s": 4.33, "debye_temperature_K": 462, "minimum_lattice_thermal_conductivity_W_per_m_K": 1.1}, "ground_state": {"method": "r²SCAN", "program": "dft", "energy_above_hull_meV_per_atom": 12, "magnetic_order": "none"}, "run_times": {"this_property": ["r²SCAN relaxation in a fixed cell for the elastic constants, 2 runs (8 atoms, 108 k-points, 5 steps): 14 to 15 s each on 4 vCPUs (AMD EPYC)."]}}